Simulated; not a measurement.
{"formula": "Mn2VGe", "space_group": "Fm-3m", "property": "surface energy and work function", "of": {"face": "(1 1 0)", "termination": "Mn2VGe, with Mn2VGe at 2.14 Å beneath it as cut"}, "method": {"name": "r²SCAN on a slab", "program": "dft", "known_error": "In our r²SCAN tests on four faces of Fe and Ni, work functions were 0.25 to 1.0 eV too low, and Fe's mean surface energy matched measurement; other magnets' are untested."}, "notes": ["The slab was started in the crystal's magnetic order, and no other was tried at the face.", "The surface stress is rough: in our test on one face of a metal, it went from 0.8 to 1.9 N/m with the mesh and the thickness.", "The moments are sizes, for each element's outermost atoms, however deep those lie. Each is within a sphere whose radius is about 0.4 of its atom's shortest bond, so a change in that bond at the face changes the value by that alone.", "The cut breaks 15.4 Mn–Ge (2.62 Å), 15.4 Mn–Mn (3.03 Å), 15.4 Mn–V (2.62 Å) and 15.4 V–Ge (3.03 Å) bonds per nm², for the two new faces together.", "The slab is bare and stoichiometric. A learned potential (PET-OMat) chose its cut and starting positions, from which r²SCAN relaxed it. A reconstruction may have been missed, and no other thickness was tried.", "The remaining notes are on the crystal's structure and ground state.", "r²SCAN can give a metal moments that are too large, or that the real one lacks, and can choose the wrong order.", "r²SCAN's large moments on Mn made several metals' volumes over 5% too large in our tests."], "structure": {"cell": {"a": 6.057}, "sites": [["Mn", "8c", 0.25, 0.25, 0.25], ["V", "4a", 0, 0, 0], ["Ge", "4b", 0.5, 0.5, 0.5]], "relaxed_in": "r²SCAN", "starting_structure": "a calculated one from the Materials Project", "slab": {"atoms": 20, "thickness_A": 10.7, "surface_cell": {"a": 4.28, "b": 6.06, "gamma": 90.0}}}, "values": {"surface_energy_J_per_m2": 1.49, "work_function_eV": 4.42, "tensile_surface_stress_averaged_over_directions_N_per_m": 1.2, "outer_atoms_move_out_from_slab_middle_A": {"Mn": 0.15, "V": -0.18, "Ge": -0.07}, "moment_within_spheres_of_topmost_atoms_μB": {"Mn": 3.82, "V": 2.2}, "their_moment_within_spheres_in_the_crystal_μB": {"Mn": 3.48, "V": 1.89}}, "ground_state": {"method": "r²SCAN", "program": "dft", "energy_above_hull_meV_per_atom": 0, "magnetic_order": "ferrimagnetic"}, "run_times": {"this_property": ["The learned potential PET-OMat, first guess at the structure, which DFT may not use (4 atoms): 7 s on 4 vCPUs (Intel Xeon).", "The learned potential PET-OMat, screening and relaxations of candidate slabs, 3 runs (at most 96 atoms): from 20 s (1 face) to 79 s (8 faces) on 16 vCPUs, summing to 2.1 min.", "r²SCAN relaxation in a fixed cell, 3 runs (spin-polarised, cell with vacuum): from 19 s (12 atoms, 81 k-points, 5 steps) to 3.0 min (24 atoms, 45 k-points, 6 steps) on 16 vCPUs, summing to 4.5 min.", "r²SCAN relaxation in a fixed cell (16 atoms, 81 k-points, spin-polarised, cell with vacuum, 4 steps): 71 s on 4 vCPUs (Intel Xeon 6975P-C).", "r²SCAN single point, 5 runs (spin-polarised): from 58 s (16 atoms, 169 k-points, cell with vacuum) to 3.1 min (20 atoms, 117 k-points, cell with vacuum) on 4 vCPUs (Intel Xeon), summing to 9.9 min.", "r²SCAN single point, 3 runs (spin-polarised): from 15 s (12 atoms, 169 k-points, cell with vacuum) to 2.7 min (24 atoms, 104 k-points, cell with vacuum) on 16 vCPUs (Intel Xeon), summing to 4.2 min.", "Together these used 3.6 vCPU-hours.", "These runs were for 4 cuts of its faces together."]}}